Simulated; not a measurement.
{"formula": "Cs2PtCl6", "space_group": "Fm-3m", "property": "surface energy and band edges", "of": {"face": "(1 1 1)", "termination": "Cs, with 3 Cl at 0.11 Å beneath it as cut"}, "method": {"name": "r²SCAN+rVV10 on a slab, with HSE06 for the band edges that are marked so", "program": "dft", "known_error": "In our tests on ten faces, ionisation energies were on average 0.4 eV off in HSE06 and 0.8 in r²SCAN, and up to 1.1 and 1.7 too low (MgO), and seven faces' affinities 0.3 and 0.4 eV off on average, and up to 0.9 and 1.2; the surface energy is untested."}, "notes": ["The cut breaks 13.5 Cs–Cl (3.59 Å) bonds per nm², for the two new faces together.", "The slab is bare and stoichiometric. A learned potential (PET-OMat) chose its cut and starting positions, from which r²SCAN+rVV10 relaxed it, with its middle held. A reconstruction may have been missed.", "The remaining notes are on the crystal's structure and ground state.", "In our tests on compounds of Rh, Ir, Pd, Pt or Au with oxygen or a halogen, the gap in r²SCAN+rVV10 was typically 30 to 50% narrower than HSE06's, which may itself be too wide.", "With spin–orbit coupling a gap in r²SCAN+rVV10 is usually too narrow, so it needn't be nearer the real one than the gap without."], "values": {"surface_energy_J_per_m2": 0.18, "ionisation_energy_eV": 6.73, "electron_affinity_eV": 4.56, "ionisation_energy_hse06_eV": 7.47, "electron_affinity_hse06_eV": 4.16, "gap_at_face_eV": 2.17, "tensile_surface_stress_averaged_over_directions_N_per_m": 0.1, "outer_atoms_move_out_from_slab_middle_A": {"Cs": -0.05}}, "structure": {"cell": {"a": 10.134}, "sites": [["Cs", "8c", 0.25, 0.25, 0.25], ["Pt", "4a", 0, 0, 0], ["Cl", "24e", 0.2307, 0, 0]], "relaxed_in": "r²SCAN+rVV10", "starting_structure": "a measured one from the Crystallography Open Database", "slab": {"atoms": 36, "thickness_A": 23.4, "surface_cell": {"a": 7.17, "b": 7.17, "gamma": 120.0}}}, "ground_state": {"method": "r²SCAN+rVV10", "program": "dft", "energy_above_hull_meV_per_atom": 0, "magnetic_order": "none"}, "notes_on_the_results": {"notes": ["The values leave out spin–orbit coupling, which takes the crystal's gap from 2.17 to 2.02 eV, and can move both band edges."]}, "run_times": {"this_property": ["The learned potential PET-OMat, first guess at the structure, which DFT may not use (9 atoms): 13 s on 4 vCPUs (AMD EPYC).", "The learned potential PET-OMat, screening and relaxations of candidate slabs, 3 runs (at most 128 atoms): from 70 s (1 face) to 5.0 min (8 faces) on 16 vCPUs (AMD EPYC), summing to 7.8 min.", "r²SCAN+rVV10 relaxation in a fixed cell, 6 runs (cell with vacuum): from 13 s (27 atoms, 9 k-points, 5 steps) to 41 s (72 atoms, 3 k-points, 4 steps) on 16 vCPUs (AMD EPYC), summing to 2.3 min.", "r²SCAN+rVV10 single point, 7 runs: from 9 s (9 atoms, 45 k-points) to 35 s (27 atoms, 6 k-points, cell with vacuum) on 4 vCPUs (AMD EPYC), summing to 2.5 min.", "r²SCAN+rVV10 single point, 5 runs (cell with vacuum): from 12 s (36 atoms, 9 k-points) to 43 s (72 atoms, 9 k-points) on 16 vCPUs (AMD EPYC), summing to 1.9 min.", "r²SCAN+rVV10 single point with band energies, 3 runs (cell with vacuum): from 16 s (36 atoms, 9 k-points, bands at 7 k-points) to 1.7 min (72 atoms, 9 k-points, bands at 15 k-points) on 16 vCPUs (AMD EPYC), summing to 2.5 min.", "r²SCAN+rVV10 single point with band energies, 2 runs (9 atoms, bands at 1 k-point): 6 s (3×3×3 k-mesh) and 7 s (4×4×4 k-mesh) on 4 vCPUs (AMD EPYC).", "HSE06 single point (9 atoms, 4×4×4 k-mesh): 10 s on 16 vCPUs (AMD EPYC).", "HSE06 single point, 3 runs (cell with vacuum): from 27 s (27 atoms, 4 k-points) to 70 s (45 atoms, 2 k-points) on 16 vCPUs (AMD EPYC), summing to 2.3 min.", "Together these used 4.7 vCPU-hours.", "These runs were for 3 cuts of its faces together."]}}